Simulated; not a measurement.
{"formula": "Co3Ir", "space_group": "Imm2", "property": "magnetic moments under pressure", "method": {"name": "r²SCAN, from cells of slightly less and more volume with the shape and atoms relaxed, at 0 K", "program": "dft", "known_error": "In our tests of r²SCAN on three strongly magnetic metals, the net moment's fall with pressure was within 12% of the measured one in two of them, but three times too small in YFe₂, and in 29 crystals whose d ln m/d ln V was 1 or more, another meta-GGA found no magnetic order in half, and typically differed by a factor of two in the rest."}, "notes": ["The values leave out spin–orbit coupling.", "The remaining notes are on the crystal's structure and ground state.", "r²SCAN puts the magnetic metals Cr, Fe and Co too low in energy beside many of their compounds, so one that has been made can seem unstable, most of all where that element is among its competing phases.", "r²SCAN can give a metal moments that are too large, or that the real one lacks, and can choose the wrong order."], "caution": "The crystal's structure or ground state is in some doubt; see the notes after the results.", "structure": {"cell": {"a": 2.616, "b": 8.205, "c": 4.392}, "sites": [["Co", "2a", 0, 0, 0], ["Co", "4d", 0, 0.2555, 0.3465], ["Ir", "2b", 0, 0.5, 0.9954]], "relaxed_in": "r²SCAN", "starting_structure": "a calculated one from the Alexandria database"}, "values": {"log_moment_slope_with_log_volume": 1.11, "hydrostatic_bulk_modulus_GPa": 241}, "ground_state": {"method": "r²SCAN", "program": "dft", "energy_above_hull_meV_per_atom": 23, "magnetic_order": "ferromagnetic"}, "notes_on_the_results": {"notes": ["With 2% less and more volume (steps of 0.02 in ln V), and the shape and atoms relaxed, in the same magnetic order, the pressure changes by +5.05 and −4.57 GPa, which is a bulk modulus of 241 GPa. Each 1% of volume changes a by 0.43%, b by 0.34% and c by 0.24%.", "The integral of the spin density's size, which is 1.74 μB per atom, changes by −2.28% when squeezed and by +2.16% when stretched, so d ln m/d ln V is 1.11. The net moment changes by −0.135 and +0.130 μB per formula unit.", "The remaining notes are on the crystal's structure and ground state.", "Another structure of this formula, one built by analogy with a form of Mn₃Ir, in space group P6_3/mmc, lies 7 meV per atom below the crystal."]}, "run_times": {"this_property": ["r²SCAN relaxation in a fixed cell, 8 runs (4 atoms, 5,184 k-points, spin-polarised): from 28 s (1 step) to 74 s (4 steps) on 16 vCPUs (AMD EPYC), summing to 6.6 min."]}}